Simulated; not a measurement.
{"formula": "Cs4RuO4", "space_group": "C2/m", "property": "lattice thermal conductivity", "of": {"temperature_K": 600}, "method": {"name": "the phonons' Boltzmann equation with three-phonon, four-phonon and isotope scattering but none by spins, and wave-like tunnelling between branches, on forces from r²SCAN+rVV10", "program": "The DFT code, phono3py 4.13 and FourPhonon 1.3, with our own scripts for the force constants", "known_error": "In our tests near 300 K, some in PBEsol, crystals that were too anharmonic for this method or had imaginary modes came out at 0.3 to 4 times the measured value."}, "notes": ["The crystal is taken as perfectly ordered, and any mixing of its elements on one kind of site, as in a solid solution, would usually lower the conductivity, and greatly if their masses differ widely.", "An element's sites are numbered in the order in which the structure lists them.", "Wavevectors q are in the reciprocal axes of the conventional cell.", "The remaining notes are on the crystal's structure and ground state.", "Without a U, the gap in r²SCAN+rVV10 of a compound with moments on an open d shell can be several times too narrow.", "r²SCAN+rVV10 can choose the wrong magnetic order, or give one to a crystal that really has none."], "caution": "Some of these results are doubtful; see the notes after them.", "structure": {"cell": {"a": 10.26, "b": 6.649, "c": 6.573, "beta": 107.57}, "sites": [["Cs", "4i", 0.1888, 0, 0.5883], ["Cs", "4i", 0.3819, 0, 0.1579], ["Ru", "2a", 0, 0, 0], ["O", "8j", 0.1022, 0.2012, 0.184]], "relaxed_in": "r²SCAN+rVV10", "starting_structure": "a calculated one, made by putting other elements into a structure from the Materials Project or the Crystallography Open Database and relaxing it with the learned potential PET-OMat"}, "values": {"conductivity_W_per_m_K": null}, "ground_state": {"method": "r²SCAN+rVV10", "program": "dft", "energy_above_hull_meV_per_atom": 0, "magnetic_order": "antiferromagnetic", "kind_of_order_is_decided_in_this_method": false}, "notes_on_the_results": {"notes": ["The conductivity isn't settled, since in displacements as large as thermal motion's at 600 K the cubic forces are 34.9% of the harmonic ones, and we trust force constants of the lattice at rest only up to 30%. The fitted force constants give no imaginary phonon.", "Its phonons' widths are on average 14.7% of their frequencies, where we trust this perturbation theory only up to 8%. Without four-phonon scattering, whose calculated rates are unsure once they are so high, the mean width would be 8.6%. The solution itself came to 0.57 W/(m K), as a mean over directions. That and the figures below may be far off, and count as no values. In our tests, crystals that were too anharmonic mostly came out at 0.4 to 0.9 times their measured conductivities, but CuI at 4 times. The force constants were fitted to the forces in 78 randomly displaced supercells, with Born charges found by perturbation theory with PBEsol+U, on the crystal as relaxed in that, with a U of 3.5 eV on Ru.", "By direction, the solution came to 0.45 W/(m K) along a, 0.67 along b and 0.53 along c, and its principal values are 0.40, 0.66 and 0.67. The lowest lies 26° from a.", "The forces are those of the antiferromagnetic state that was calculated, at 0 K. Its spins then have less symmetry than the crystal, so the fit averages the force constants over their domains, and misses the harmonic forces by 1.3%. Heat that the spins carry is left out, and so is their scattering of phonons. That scattering would lower the lattice's part, above all where the spins are disordered. In our test at 300 K, MnF₂, MnO and MnTe, and NiO and Fe₂O₃ with a U, came out at 0.7 to 1.4 times their measured conductivities, but Cr₂O₃ at 3.4 times.", "The heat capacity is 1.68 MJ/(m³ K). In displacements as large as classical thermal motion's, the cubic forces are 35% of the harmonic ones. The strongest bonds set that figure, which says little of a loosely held atom. Over all the modes, most of which carry little heat, the phonons' widths are on average 14.7% of their frequencies, and would be 8.6% without four-phonon scattering. Four-phonon collisions make 28% of the scattering of those that carry the heat.", "Half of the heat is carried by phonons below 33 cm⁻¹, and nine tenths below 314, in a spectrum that reaches 691 and whose widest gap runs from 359 to 431. Half is carried by free paths of over 3.2 nm, in modes that hold 1.4% of the heat capacity. Half is carried by phonons that are faster than 1.6 km/s, and half by those that live longer than 2.1 ps. These medians follow whichever modes still carry the heat, so more scattering can raise them.", "By frequency, in steps of 100 cm⁻¹ from zero, the shares of the heat are 84, 3, 2, 5, 1 and 3%, with 2% above 600. By branch, counted from the lowest at each wavevector, the first 6 carry 15, 26, 25, 2, 3 and 3%, and the other 21 together 26%.", "These are the 8 modes with the largest shares of the heat on this mesh of 1,134 wavevectors, each with its number of equivalent wavevectors, its frequency, speed and lifetime, and their joint share: branch 3 at q = (1/7, 0, 0), ×2, 16 cm⁻¹, 3.4 km/s, 16 ps, 2.8%; branch 3 at q = (0, 0, 1/9), ×2, 20 cm⁻¹, 3.3 km/s, 11 ps, 2.4%; branch 3 at q = (0, 1/9, 0), ×2, 21 cm⁻¹, 3.7 km/s, 8.7 ps, 2.3%; branch 3 at q = (1/7, 0, −1/9), ×2, 16 cm⁻¹, 2.5 km/s, 16 ps, 1.8%; branch 2 at q = (1/7, 1/9, 0), ×4, 14 cm⁻¹, 2.2 km/s, 12 ps, 1.8%; branch 2 at q = (0, 0, 1/9), ×2, 9 cm⁻¹, 1.6 km/s, 33 ps, 1.6%; branch 3 at q = (0, 1/9, 1/9), ×4, 26 cm⁻¹, 3.1 km/s, 5.1 ps, 1.6%; branch 3 at q = (1/7, 1/9, −1/9), ×4, 26 cm⁻¹, 3.1 km/s, 4.9 ps, 1.5%. The modes nearest Γ also stand for the longer waves that the mesh misses, so their shares, and those of the lowest frequencies, depend on the mesh. The four-phonon rates are sampled at random, so the lifetime and share of a mode that is scattered mostly that way can be far off.", "It would be 30% higher without four-phonon scattering, the same with one isotope of each element, and the same by relaxation times, which treat every collision as resisting the flow. Tunnelling between modes gives 41% of it, or 0.23 W/(m K), which is left out of the shares of the heat above. Our own correction for the longest sound waves, which phono3py's mesh samples poorly, gives 7% of the conductivity. In grains of 100 nm, whose walls scatter every phonon, it is 0.54 W/(m K), or 95% as much. That includes 0.23 W/(m K) of tunnelling, which was calculated again with the walls' scattering added to the modes' widths. Of the heat in those grains, tunnelling aside, half is carried below 36 cm⁻¹ and nine tenths below 322, and the lowest three branches carry 63%. With tunnelling, the conductivity within such a grain is 0.42 W/(m K) along a, 0.64 along b and 0.49 along c. Tunnelling isn't calculated again for the mean values without four-phonon scattering and with one isotope of each element, but is held at 0.23 W/(m K).", "By the fitted force constants, the lowest optical mode at Γ is 59 cm⁻¹, with 95% of its kinetic energy on Cs (73% on Cs2 and 23% on Cs1); and the lowest mode of the waves that double the cell, at the zone-boundary point q = (1, 0, 0), is 26 cm⁻¹, moving the atoms mostly along b, with 86% of its kinetic energy on Cs (66% on Cs1 and 20% on Cs2) and 14% on O. Under 40 cm⁻¹ the fit can be off by tens of cm⁻¹, and can hide a weak instability. A mode can be low because its atoms are heavy, so these shares needn't show which atom is held most loosely.", "At 600 K its phonons are strongly damped. Heat then also shifts their frequencies, which is left out, and can change the value by a third or more.", "A separate calculation of its harmonic spectrum, by frozen waves, found no imaginary mode at its own wavevectors.", "The remaining notes are on the crystal's structure and ground state.", "The magnetic order is undecided, since the lowest states are too close to rank with confidence.", "The gap depends on the order: in r²SCAN+rVV10 and on the same k-points, another state, with a net moment of 2.0 μB per formula unit, has a gap that is 0.12 eV narrower.", "The ground state leaves out spin–orbit coupling, which is strong on Ru, and can change or remove the moments, and with them the order and any gap."]}, "run_times": {"this_property": ["Drawing of randomly displaced supercells: 2 s on 4 vCPUs (AMD EPYC).", "r²SCAN+rVV10 single point, 82 runs (spin-polarised): from 18 s (72 atoms, 4 k-points) to 3.0 min (90 atoms, 6 k-points) on 16 vCPUs, summing to 84 min.", "PBEsol+U single point, 4 runs (18 atoms, spin-polarised): from 10 s (18 k-points, light settings) to 21 s (24 k-points) on 4 vCPUs (Intel Xeon), summing to 57 s.", "PBEsol+U single point, 2 runs (18 atoms, spin-polarised): 22 s (128 k-points) and 22 s (96 k-points) on 16 vCPUs (Intel Xeon).", "PBEsol+U search for the lowest filling of the orbitals, 2 runs (18 atoms, 8 k-points, spin-polarised, light settings): 14 to 30 s each on 4 vCPUs (Intel Xeon).", "PBEsol+U relaxation (18 atoms, 54 k-points, spin-polarised, 5 steps): 19 s on 16 vCPUs (Intel Xeon).", "PBEsol+U single point with band energies, 2 runs (18 atoms, 96 k-points, spin-polarised): 30 s (bands at 48 k-points) and 48 s (bands at 185 k-points) on 16 vCPUs (Intel Xeon).", "PBEsol+U DFPT permittivity and Born charges with their ground state (18 atoms, 60 k-points, further k-points of its own for the field's response, spin-polarised): 1.7 min on 16 vCPUs (Intel Xeon).", "phono3py and FourPhonon, phonon Boltzmann transport with three-phonon scattering and randomly sampled four-phonon processes, after a fit of force constants to given forces (9 atoms, 1,134 three-phonon q-points): 6.4 min on 16 vCPUs (AMD EPYC).", "Together these used 25 vCPU-hours."]}}